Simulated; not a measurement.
{"material": "amorphous Zn₀.₉Hf₀.₁O₀.₈N₀.₂ on Ge", "family": "amorphous insulators on silicon, germanium and other cubic channels", "design": {"channel": "Ge", "host": "Zn", "guest": "Hf", "share": 0.1, "nitrogen": 0.2}, "what": "one cell of amorphous Zn₀.₉Hf₀.₁O₀.₈N₀.₂", "formula": "Hf7Zn63N14O56", "method": "Quenched from the melt with the learned potential PET-MAD, which also gave the vibrations, and relaxed with its cell in r²SCAN (our DFT code). The gap with vibrations is from one snapshot, so its difference from the gap at rest is noisy. A gap is at Γ. It passes over one filled level for every 20 anions, and up to as many empty ones that are spread over fewer than ten atoms. The optical permittivity is from r²SCAN in VASP.", "check_against_measurements": {"summary": "This method failed its check, against internal photoemission from one group on 12 channels and photoemission from seven groups on silicon. Between channels, a change in the insulator's conduction edge over the channel's valence edge was 0.68 eV off (root mean square), where 0.5 was allowed and predicting no change gives 0.70. A change of insulator was 0.69 eV off for electrons, against 0.64, and 0.87 for holes, against 0.92. Without silica, both were about twice as far off as predicting no change. Against internal photoemission, the conduction edges of insulators other than silica lay 0.5 eV too low on silicon, on average, and 0.5 eV too high on germanium. Barriers for holes were 0.7 eV too high on average, and Al₂O₃'s and HfO₂'s on silicon 0.9 to 2.3 eV too high. Nine of the alloy channels weren't compared, SiGe among them. The channel's gap, which the barrier for electrons subtracts, is unchecked, as are the density, the permittivity and the bonds.", "properties": {}}, "caveats": ["By our own rule, a cell is partly crystallised if its cations' strongest Bragg peak is over half a perfect crystal's. Glassy ones have 0.15 to 0.4 of it, and some lie between.", "The hybrid's gaps of these glasses can miss those of real films by about 2 eV either way. Silica's is 9.9 eV against a measured 8.9 (Afanas'ev and Stesmans, 2000)."], "quench_ps": 15.9, "partly_crystallised": false, "density_g_cm3": 5.908, "optical_permittivity_zz": 4.94, "gap_ev": {"r2scan": 1.258, "hse06": 2.251, "dielectric_dependent_pbe0": 2.572, "dielectric_dependent_pbe0_with_vibrations": 2.406}, "cations": {"Hf": {"anions_around": 5.857, "median_bond_angstrom": 2.114}, "Zn": {"anions_around": 3.698, "median_bond_angstrom": 1.984}}, "largest_force_left_ev_angstrom": 0.045, "structure_from_learned_potential": {"lattice_angstrom": [[12.222, 0.0, 0.0], [0.0, 12.222, 0.0], [0.0, 0.0, 12.222]], "sites_fractional": [["O", 0.2317, 0.7888, 0.5093], ["Zn", 0.3268, 0.8043, 0.6545], ["O", 0.6142, 0.6364, 0.3123], ["O", 0.9197, 0.4426, 0.715], ["O", 0.0435, 0.289, 0.5731], ["Zn", 0.2925, 0.6584, 0.9296], ["Zn", 0.8135, 0.7898, 0.6509], ["Zn", 0.6553, 0.1784, 0.2805], ["Zn", 0.198, 0.3296, 0.9471], ["O", 0.0041, 0.4919, 0.4544], ["Zn", 0.2255, 0.3816, 0.361], ["Zn", 0.4969, 0.0158, 0.1425], ["O", 0.7423, 0.3119, 0.7241], ["Zn", 0.1783, 0.925, 0.4208], ["Zn", 0.9497, 0.2221, 0.9981], ["O", 0.5058, 0.1117, 0.2732], ["N", 0.8568, 0.1115, 0.6241], ["O", 0.4591, 0.4959, 0.1867], ["Hf", 0.7136, 0.635, 0.1767], ["O", 0.286, 0.0525, 0.3855], ["Zn", 0.5623, 0.1526, 0.5337], ["Hf", 0.4166, 0.3611, 0.5243], ["Zn", 0.4601, 0.6863, 0.8056], ["Zn", 0.6978, 0.6703, 0.8493], ["O", 0.8928, 0.9373, 0.3166], ["N", 0.0684, 0.319, 0.0244], ["Zn", 0.8467, 0.8095, 0.0429], ["O", 0.8274, 0.6628, 0.749], ["O", 0.9951, 0.7265, 0.3762], ["Zn", 0.3718, 0.3559, 0.1846], ["Zn", 0.1616, 0.6072, 0.7637], ["Zn", 0.7201, 0.0549, 0.6735], ["O", 0.4947, 0.9191, 0.4821], ["O", 0.6891, 0.5059, 0.8448], ["O", 0.0743, 0.7118, 0.8676], ["Zn", 0.9346, 0.6374, 0.8629], ["O", 0.109, 0.0211, 0.5278], ["O", 0.2494, 0.1544, 0.1606], ["Zn", 0.811, 0.3956, 0.2378], ["O", 0.7184, 0.4684, 0.1181], ["O", 0.1754, 0.573, 0.3383], ["Zn", 0.5765, 0.2919, 0.705], ["O", 0.3904, 0.0915, 0.892], ["Zn", 0.7264, 0.6283, 0.4278], ["Zn", 0.383, 0.1758, 0.3453], ["O", 0.3784, 0.3333, 0.3509], ["Zn", 0.6013, 0.8449, 0.5822], ["Zn", 0.1887, 0.9884, 0.6701], ["N", 0.9935, 0.8411, 0.0834], ["Hf", 0.8983, 0.2709, 0.6603], ["Zn", 0.7483, 0.9231, 0.2373], ["N", 0.1728, 0.4434, 0.7887], ["O", 0.3434, 0.3147, 0.9286], ["O", 0.3565, 0.9438, 0.1091], ["O", 0.6798, 0.3372, 0.3045], ["N", 0.384, 0.7224, 0.3108], ["Zn", 0.337, 0.4332, 0.8112], ["O", 0.7372, 0.7679, 0.4958], ["Zn", 0.2495, 0.0089, 0.2238], ["O", 0.8052, 0.1849, 0.9743], ["Zn", 0.0228, 0.4002, 0.8466], ["O", 0.6932, 0.5279, 0.5562], ["Hf", 0.9773, 0.324, 0.4054], ["O", 0.7508, 0.0796, 0.1944], ["Zn", 0.587, 0.3938, 0.1829], ["Zn", 0.0636, 0.1029, 0.8394], ["Zn", 0.8672, 0.828, 0.4267], ["Zn", 0.15, 0.1434, 0.4453], ["N", 0.125, 0.2596, 0.352], ["O", 0.2203, 0.3974, 0.1844], ["Zn", 0.3046, 0.7998, 0.1661], ["N", 0.1389, 0.005, 0.9368], ["O", 0.4787, 0.7274, 0.5995], ["Zn", 0.0955, 0.7252, 0.0553], ["Zn", 0.6976, 0.3835, 0.467], ["Zn", 0.0913, 0.8694, 0.8629], ["O", 0.8397, 0.3336, 0.5121], ["N", 0.3381, 0.9628, 0.6648], ["Zn", 0.4149, 0.7817, 0.4532], ["Zn", 0.9617, 0.9961, 0.608], ["O", 0.5678, 0.09, 0.0238], ["Zn", 0.4377, 0.048, 0.7507], ["O", 0.8217, 0.5752, 0.301], ["Zn", 0.7641, 0.4928, 0.7017], ["O", 0.9447, 0.8425, 0.5711], ["Zn", 0.6038, 0.8023, 0.0103], ["Zn", 0.0142, 0.849, 0.2448], ["Zn", 0.735, 0.2656, 0.8703], ["Zn", 0.6724, 0.8919, 0.8305], ["Zn", 0.4543, 0.5798, 0.0542], ["N", 0.9655, 0.3963, 0.2476], ["O", 0.4915, 0.2879, 0.1141], ["O", 0.6661, 0.0984, 0.4295], ["O", 0.4044, 0.1857, 0.5194], ["Zn", 0.1529, 0.3694, 0.6506], ["O", 0.0439, 0.5945, 0.1511], ["O", 0.5873, 0.9056, 0.2293], ["O", 0.5713, 0.124, 0.6955], ["N", 0.1731, 0.8707, 0.2707], ["O", 0.7791, 0.7778, 0.1916], ["O", 0.9358, 0.4969, 0.9437], ["Hf", 0.9891, 0.5744, 0.3078], ["Zn", 0.5481, 0.5915, 0.5662], ["O", 0.5631, 0.6896, 0.1084], ["Zn", 0.563, 0.9897, 0.3633], ["Zn", 0.2243, 0.7289, 0.3426], ["Zn", 0.0025, 0.4508, 0.0901], ["Zn", 0.4549, 0.5748, 0.3252], ["Zn", 0.2874, 0.0144, 0.9804], ["O", 0.2501, 0.4138, 0.5287], ["O", 0.9881, 0.2345, 0.8052], ["Zn", 0.212, 0.555, 0.1679], ["O", 0.4382, 0.3876, 0.6913], ["Zn", 0.3711, 0.0242, 0.5232], ["O", 0.7272, 0.9089, 0.9834], ["N", 0.5758, 0.7691, 0.8595], ["O", 0.5792, 0.314, 0.5383], ["N", 0.2518, 0.6783, 0.0757], ["Zn", 0.8114, 0.1307, 0.4759], ["O", 0.7772, 0.6633, 0.0031], ["O", 0.461, 0.5087, 0.4676], ["O", 0.2962, 0.7057, 0.7763], ["Zn", 0.5215, 0.7671, 0.2493], ["O", 0.5768, 0.301, 0.8783], ["Zn", 0.7818, 0.4987, 0.9755], ["Hf", 0.1226, 0.2488, 0.1802], ["Hf", 0.4723, 0.2141, 0.9696], ["O", 0.9009, 0.1849, 0.3641], ["Zn", 0.0705, 0.7601, 0.5325], ["O", 0.1, 0.6244, 0.6138], ["Zn", 0.047, 0.9856, 0.0619], ["Zn", 0.1773, 0.5509, 0.4966], ["N", 0.7054, 0.9027, 0.6832], ["O", 0.0524, 0.9729, 0.7396], ["N", 0.4223, 0.5526, 0.8987], ["O", 0.0101, 0.1237, 0.1376], ["Zn", 0.7216, 0.0639, 0.0371], ["Zn", 0.9033, 0.0846, 0.2471], ["Zn", 0.543, 0.4588, 0.8708], ["Zn", 0.9751, 0.5273, 0.6038]]}, "structure_after_r2scan": {"lattice_angstrom": [[12.347, 0.173, -0.165], [0.173, 12.161, 0.026], [-0.165, 0.026, 12.097]], "sites_fractional": [["O", 0.2302, 0.7826, 0.5094], ["Zn", 0.3222, 0.8055, 0.6548], ["O", 0.6143, 0.6308, 0.3102], ["O", 0.9206, 0.442, 0.7131], ["O", 0.0463, 0.2828, 0.5766], ["Zn", 0.2956, 0.6597, 0.931], ["Zn", 0.8154, 0.7882, 0.6455], ["Zn", 0.6435, 0.1798, 0.2791], ["Zn", 0.1998, 0.3363, 0.9509], ["O", 0.0085, 0.4893, 0.4525], ["Zn", 0.2247, 0.39, 0.3571], ["Zn", 0.4948, 0.0153, 0.1448], ["O", 0.7466, 0.312, 0.7241], ["Zn", 0.1767, 0.9242, 0.4196], ["Zn", 0.9518, 0.2197, 0.9967], ["O", 0.4993, 0.1111, 0.2778], ["N", 0.8566, 0.1103, 0.6218], ["O", 0.4585, 0.4958, 0.1819], ["Hf", 0.7132, 0.6365, 0.1748], ["O", 0.2845, 0.0501, 0.3869], ["Zn", 0.5605, 0.1517, 0.5323], ["Hf", 0.4155, 0.3632, 0.5258], ["Zn", 0.4575, 0.694, 0.8036], ["Zn", 0.6913, 0.6769, 0.8442], ["O", 0.8936, 0.9384, 0.3147], ["N", 0.0673, 0.3195, 0.0196], ["Zn", 0.8439, 0.8077, 0.0445], ["O", 0.822, 0.6632, 0.7496], ["O", 0.9981, 0.7252, 0.3734], ["Zn", 0.3756, 0.3554, 0.183], ["Zn", 0.1585, 0.6073, 0.7678], ["Zn", 0.7239, 0.0544, 0.6712], ["O", 0.4929, 0.9182, 0.4857], ["O", 0.683, 0.5118, 0.8367], ["O", 0.0696, 0.7095, 0.8683], ["Zn", 0.9318, 0.639, 0.8631], ["O", 0.1097, 0.0196, 0.5277], ["O", 0.2485, 0.1504, 0.16], ["Zn", 0.8105, 0.3952, 0.2383], ["O", 0.7175, 0.4691, 0.1148], ["O", 0.18, 0.5655, 0.3406], ["Zn", 0.5833, 0.2882, 0.7039], ["O", 0.3848, 0.1017, 0.8916], ["Zn", 0.728, 0.6268, 0.4271], ["Zn", 0.3738, 0.176, 0.3451], ["O", 0.3768, 0.3355, 0.3515], ["Zn", 0.5943, 0.8459, 0.5948], ["Zn", 0.1907, 0.9896, 0.6744], ["N", 0.9888, 0.842, 0.0808], ["Hf", 0.8989, 0.2682, 0.659], ["Zn", 0.747, 0.9248, 0.2371], ["N", 0.1712, 0.4417, 0.7942], ["O", 0.3463, 0.3254, 0.9392], ["O", 0.3587, 0.941, 0.112], ["O", 0.6816, 0.3365, 0.3032], ["N", 0.3859, 0.7238, 0.3102], ["Zn", 0.3344, 0.4389, 0.8142], ["O", 0.7425, 0.7671, 0.4915], ["Zn", 0.2503, 0.0038, 0.2247], ["O", 0.8083, 0.181, 0.9767], ["Zn", 0.0204, 0.398, 0.8501], ["O", 0.6925, 0.5267, 0.5537], ["Hf", 0.9808, 0.3218, 0.4042], ["O", 0.7468, 0.0834, 0.1977], ["Zn", 0.5895, 0.3976, 0.1786], ["Zn", 0.0666, 0.0999, 0.8429], ["Zn", 0.8673, 0.8271, 0.4231], ["Zn", 0.1499, 0.1447, 0.4496], ["N", 0.1316, 0.2629, 0.3528], ["O", 0.2232, 0.3946, 0.1758], ["Zn", 0.3067, 0.7969, 0.1656], ["N", 0.142, 0.0, 0.9429], ["O", 0.4801, 0.7259, 0.6039], ["Zn", 0.0928, 0.7261, 0.0537], ["Zn", 0.6973, 0.3798, 0.4676], ["Zn", 0.0944, 0.8661, 0.8663], ["O", 0.8436, 0.3359, 0.509], ["N", 0.3395, 0.9636, 0.6687], ["Zn", 0.4157, 0.7816, 0.4548], ["Zn", 0.9643, 0.9947, 0.6074], ["O", 0.5635, 0.0856, 0.024], ["Zn", 0.4401, 0.0495, 0.7544], ["O", 0.8246, 0.5732, 0.2997], ["Zn", 0.7674, 0.4966, 0.7009], ["O", 0.9456, 0.8409, 0.5706], ["Zn", 0.5996, 0.8078, 0.0089], ["Zn", 0.0139, 0.8474, 0.2444], ["Zn", 0.738, 0.2644, 0.8706], ["Zn", 0.6753, 0.899, 0.8323], ["Zn", 0.4643, 0.5786, 0.0482], ["N", 0.9649, 0.3922, 0.2437], ["O", 0.4982, 0.2842, 0.1186], ["O", 0.6654, 0.0965, 0.431], ["O", 0.4037, 0.1871, 0.5223], ["Zn", 0.1533, 0.3646, 0.6549], ["O", 0.0451, 0.5925, 0.15], ["O", 0.5887, 0.9049, 0.2339], ["O", 0.5728, 0.1215, 0.697], ["N", 0.1725, 0.8681, 0.2692], ["O", 0.7797, 0.7772, 0.1952], ["O", 0.9283, 0.498, 0.9427], ["Hf", 0.9902, 0.5739, 0.3057], ["Zn", 0.5482, 0.5883, 0.5663], ["O", 0.5615, 0.6935, 0.107], ["Zn", 0.563, 0.9876, 0.3685], ["Zn", 0.2272, 0.7234, 0.3411], ["Zn", 0.9966, 0.4502, 0.0887], ["Zn", 0.4559, 0.5733, 0.3215], ["Zn", 0.2893, 0.0223, 0.9841], ["O", 0.2521, 0.4122, 0.5376], ["O", 0.9882, 0.2311, 0.8072], ["Zn", 0.2112, 0.5518, 0.1594], ["O", 0.4461, 0.3961, 0.6967], ["Zn", 0.3695, 0.0256, 0.5265], ["O", 0.7236, 0.911, 0.9872], ["N", 0.5707, 0.782, 0.8542], ["O", 0.5792, 0.3137, 0.5379], ["N", 0.2472, 0.6794, 0.0743], ["Zn", 0.813, 0.125, 0.4686], ["O", 0.7693, 0.6661, 0.0033], ["O", 0.4556, 0.5106, 0.4679], ["O", 0.2885, 0.7092, 0.7759], ["Zn", 0.5228, 0.7673, 0.2519], ["O", 0.5805, 0.2993, 0.8773], ["Zn", 0.7755, 0.502, 0.9703], ["Hf", 0.1232, 0.2492, 0.1787], ["Hf", 0.4757, 0.2185, 0.9685], ["O", 0.912, 0.1789, 0.3689], ["Zn", 0.0718, 0.7599, 0.5324], ["O", 0.0971, 0.6222, 0.6153], ["Zn", 0.048, 0.9845, 0.0656], ["Zn", 0.1802, 0.5513, 0.5022], ["N", 0.7084, 0.9019, 0.6834], ["O", 0.057, 0.9705, 0.7406], ["N", 0.4253, 0.5586, 0.8938], ["O", 0.0106, 0.1251, 0.1397], ["Zn", 0.7184, 0.0672, 0.0381], ["Zn", 0.901, 0.0873, 0.2437], ["Zn", 0.5398, 0.4589, 0.847], ["Zn", 0.978, 0.5228, 0.6017]]}, "run_times": ["r²SCAN and HSE06 on the channel's crystal in our DFT code (8 atoms): 44 s on 16 vCPUs (Intel Xeon).", "melt, quench and vibrations of the glass with PET-MAD, 6 runs (140 atoms): 2,527 to 3,465 s each on 4 vCPUs (AMD EPYC).", "r²SCAN relaxation of the glass in our DFT code, 6 runs (140 atoms): 494 to 1,724 s each on 16 vCPUs (AMD EPYC, Intel Xeon).", "levels of the glass in our DFT code, once with HSE06 and twice with dielectric-dependent PBE0, 6 runs (140 atoms): 813 to 2,065 s each on 16 vCPUs (AMD EPYC, Intel Xeon).", "melt and quench of the insulator on the channel with PET-MAD, 10 runs (273 atoms): 650 to 1,771 s each on 16 vCPUs (AMD EPYC, Intel Xeon).", "r²SCAN relaxation of the stack in our DFT code, 10 runs (273 atoms): 376 to 1,138 s each on 16 vCPUs (Intel Xeon)."]}